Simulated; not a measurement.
{"series": "Capture at the (-1/-2) level of defects on a site of Si in 3C-SiC", "what_changes": "the atom that is put in", "about": "These values are gathered from the members' own records, and the series may have further members that aren't given here. A pair of members is compared in the methods that have both. The methods disagree on it if two put it in opposite orders, each by more than any stated margin, and it's otherwise too close to tell if one is within that margin. Signs are counted likewise. A percentage is null where the mean size is within the margin. Agreement between methods doesn't show that they're right.", "quantities": [{"quantity": "the level above the valence band, in eV", "methods_and_checks": ["DFT, in supercells of 120 to 224 sites, with the screened hybrid HSE06, r²SCAN with 1/ε∞ of exact exchange (DD-r²SCAN), the middle-range hybrid HISS and plain r²SCAN. Each has its own band edges and its own curves, along the line between the two charges' minima. A small v is a vacancy. HSE06's levels passed their lab check, missing 55 measured ones, mostly in Si, Ge and GaN, by 0.13 eV on average (10% of the gap), while HISS's and r²SCAN's failed it. HSE06's differences within a host missed by 0.14 eV, nearly their own mean size, its only three in oxides were about 0.4 eV too shallow, and no gate oxide or silicon nitride was checked."], "members": [{"member": "Be_Si", "HSE06": 1.22, "DD-r²SCAN": 1.41, "HISS": 1.58, "r²SCAN": 0.9}, {"member": "Mg_Si", "HSE06": 1.26, "DD-r²SCAN": 1.42, "HISS": 1.55, "r²SCAN": 0.96}, {"member": "Mn_Si", "note": "It's outside the gap in r²SCAN.", "HSE06": 2.14, "DD-r²SCAN": 2.28, "HISS": 2.27, "r²SCAN": 1.97}, {"member": "Co_Si", "note": "Its own record has further notes.", "HSE06": 1.94, "DD-r²SCAN": 2.12, "HISS": 2.05, "r²SCAN": 1.71}, {"member": "Cu_Si", "note": "Its own record has further notes.", "HSE06": 1.93, "DD-r²SCAN": 2.13, "HISS": 2.18, "r²SCAN": 1.68}, {"member": "Zn_Si", "HSE06": 1.33, "DD-r²SCAN": 1.5, "HISS": 1.61, "r²SCAN": 1.05}, {"member": "Ag_Si", "note": "Its own record has further notes. It's outside the gap in r²SCAN.", "HSE06": 2.06, "DD-r²SCAN": 2.24, "HISS": 2.36, "r²SCAN": 1.74}, {"member": "Au_Si", "note": "Its own record has further notes. It's outside the gap in r²SCAN.", "HSE06": 2.15, "DD-r²SCAN": 2.34, "HISS": 2.48, "r²SCAN": 1.83}], "agreement": {"margin": 0.03, "all methods": {"on_each_member's_sign": {"agree": 8, "disagree": 0}, "on_each_pair's_order": {"agree": 22, "disagree": 2, "too_close_to_tell": 4}}, "DD-r²SCAN against HSE06": {"on_each_member's_sign": {"agree": 8, "disagree": 0}, "on_each_pair's_order": {"agree": 25, "disagree": 0, "too_close_to_tell": 3}, "mean_difference": 0.176, "mean_absolute_difference_as_percent_of_the_mean_size": 10.0, "mean_absolute_difference_in_changes_between_members_as_percent_of_their_mean_size": 4.8}, "HISS against HSE06": {"on_each_member's_sign": {"agree": 8, "disagree": 0}, "on_each_pair's_order": {"agree": 23, "disagree": 1, "too_close_to_tell": 4}, "mean_difference": 0.256, "mean_absolute_difference_as_percent_of_the_mean_size": 14.6, "mean_absolute_difference_in_changes_between_members_as_percent_of_their_mean_size": 22.2}, "r²SCAN against HSE06": {"on_each_member's_sign": {"agree": 8, "disagree": 0}, "on_each_pair's_order": {"agree": 25, "disagree": 0, "too_close_to_tell": 3}, "mean_difference": -0.274, "mean_absolute_difference_as_percent_of_the_mean_size": 15.6, "mean_absolute_difference_in_changes_between_members_as_percent_of_their_mean_size": 13.2}}}, {"quantity": "the mean of the two charges' relaxation energies, in eV", "methods_and_checks": ["DFT, in supercells of 120 to 224 sites, with the screened hybrid HSE06, r²SCAN with 1/ε∞ of exact exchange (DD-r²SCAN), the middle-range hybrid HISS and plain r²SCAN. Each has its own band edges and its own curves, along the line between the two charges' minima. A small v is a vacancy. These missed their lab check: 20 in HSE06, mostly in GaN, were too large by 0.17 eV on average (53% of their mean), as an offset and not a factor, though changes within a host were good to 28%."], "members": [{"member": "Be_Si", "note": "r²SCAN's rests on an extended curve.", "HSE06": 0.63, "HISS": 0.82, "r²SCAN": 0.52}, {"member": "Mg_Si", "note": "r²SCAN's rests on an extended curve.", "HSE06": 0.4, "DD-r²SCAN": 0.42, "HISS": 0.51, "r²SCAN": 0.34}, {"member": "Mn_Si", "HSE06": 0.35, "DD-r²SCAN": 0.34, "HISS": 0.36, "r²SCAN": 0.28}, {"member": "Co_Si", "note": "Its own record has further notes.", "HISS": 0.29}, {"member": "Cu_Si", "note": "Its own record has further notes.", "HSE06": 0.27, "DD-r²SCAN": 0.27, "HISS": 0.3}, {"member": "Zn_Si", "note": "r²SCAN's rests on an extended curve.", "HSE06": 0.37, "DD-r²SCAN": 0.4, "HISS": 0.49, "r²SCAN": 0.31}, {"member": "Ag_Si", "note": "Its own record has further notes. r²SCAN's rests on an extended curve.", "HSE06": 0.26, "DD-r²SCAN": 0.27, "HISS": 0.3}, {"member": "Au_Si", "note": "Its own record has further notes.", "DD-r²SCAN": 0.26, "HISS": 0.28}]}, {"quantity": "the classical barrier to capturing an electron, in eV, where the level is in the gap and the curves give one under 2.5", "methods_and_checks": ["DFT, in supercells of 120 to 224 sites, with the screened hybrid HSE06, r²SCAN with 1/ε∞ of exact exchange (DD-r²SCAN), the middle-range hybrid HISS and plain r²SCAN. Each has its own band edges and its own curves, along the line between the two charges' minima. A small v is a vacancy. These missed their lab check: half of 16 in HSE06 were 0.12 to 2.3 eV where the measured activation energy is under 0.09, so a high one doesn't show that the real capture is slow."], "members": [{"member": "Be_Si", "HSE06": 0.02, "DD-r²SCAN": 0.05, "HISS": 0.02, "r²SCAN": 0.01}, {"member": "Mg_Si", "r²SCAN": 0.09}, {"member": "Mn_Si", "HSE06": 0.05, "DD-r²SCAN": 0.0, "HISS": 0.01}, {"member": "Co_Si", "note": "Its own record has further notes.", "HSE06": 0.0, "DD-r²SCAN": 0.06, "r²SCAN": 0.05}, {"member": "Cu_Si", "note": "Its own record has further notes. HSE06's, DD-r²SCAN's and HISS's rest on an extended curve.", "HSE06": 0.0, "DD-r²SCAN": 0.04, "HISS": 0.06, "r²SCAN": 0.04}, {"member": "Zn_Si", "r²SCAN": 0.08}, {"member": "Ag_Si", "note": "Its own record has further notes. DD-r²SCAN's and HISS's rest on an extended curve.", "HSE06": 0.01, "DD-r²SCAN": 0.01, "HISS": 0.01}, {"member": "Au_Si", "note": "Its own record has further notes.", "HSE06": 0.03, "DD-r²SCAN": 0.0, "HISS": 0.0}]}, {"quantity": "the classical barrier to capturing a hole, in eV, where the level is in the gap and the curves give one under 2.5", "methods_and_checks": ["DFT, in supercells of 120 to 224 sites, with the screened hybrid HSE06, r²SCAN with 1/ε∞ of exact exchange (DD-r²SCAN), the middle-range hybrid HISS and plain r²SCAN. Each has its own band edges and its own curves, along the line between the two charges' minima. A small v is a vacancy. These missed their lab check: half of 16 in HSE06 were 0.12 to 2.3 eV where the measured activation energy is under 0.09, so a high one doesn't show that the real capture is slow."], "members": [{"member": "Be_Si", "note": "HSE06's, DD-r²SCAN's, HISS's and r²SCAN's rest on an extended curve."}, {"member": "Mg_Si", "note": "HSE06's, DD-r²SCAN's, HISS's and r²SCAN's rest on an extended curve."}, {"member": "Mn_Si", "note": "HSE06's is over 2.5."}, {"member": "Co_Si", "note": "Its own record has further notes. HSE06's is over 2.5."}, {"member": "Cu_Si", "note": "Its own record has further notes. HSE06's is over 2.5. r²SCAN's rests on an extended curve."}, {"member": "Zn_Si", "note": "HSE06's, DD-r²SCAN's, HISS's and r²SCAN's rest on an extended curve."}, {"member": "Ag_Si", "note": "Its own record has further notes. HSE06's is over 2.5."}, {"member": "Au_Si", "note": "Its own record has further notes. HSE06's is over 2.5."}]}]}